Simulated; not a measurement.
{"formula": "PdCrTeO6", "space_group": "P4_2nm", "property": "electric field gradients and quadrupole couplings", "method": {"name": "r²SCAN", "program": "dft", "known_error": "In our tests on 74 crystals, none a known magnet or with a U, 83 quadrupole couplings lay typically 10% from the measured ones, but small ones can be far off, and in four salts with nearly degenerate d orbitals Fe's Mössbauer splittings were mostly 1.6 to 3 times too large."}, "notes": ["The gradients are for atoms at rest. Vzz is the tensor's principal value of largest size. A coupling is the size of eQVzz/h, for the isotope's tabulated quadrupole moment Q (Stone, IAEA, INDC(NDS)-0833, 2021). A site's number counts its element's sites in the structure's order.", "Spin–orbit coupling is left out, which can move the gradients at and beside Te. In our tests it moved some heavy elements' by next to nothing, and Bi's in Bi₂Se₃ by over half.", "The remaining notes are on the crystal's structure and ground state.", "Without a U, r²SCAN can turn an insulating oxide or halide with moments into a metal.", "r²SCAN can give a metal moments that are too large, or that the real one lacks, and can choose the wrong order."], "caution": "Some of these results are doubtful; see the notes after them.", "values": {"sites": {"Pd": {"Vzz_1e21_V_per_m2": null}, "Cr": {"Vzz_1e21_V_per_m2": 2.13, "asymmetry": 0.78, "isotope": "53Cr", "quadrupole_coupling_size_MHz": 7.74, "highest_NQR_line_MHz": 4.25}, "Te": {"Vzz_1e21_V_per_m2": 6.62, "asymmetry": 0.43}, "O1": {"Vzz_1e21_V_per_m2": -14.0, "asymmetry": 0.76, "Vzz_axis": "at right angles to c", "isotope": "17O", "quadrupole_coupling_size_MHz": 8.65, "highest_NQR_line_MHz": 2.38}, "O2": {"Vzz_1e21_V_per_m2": -15.6, "asymmetry": 0.38, "Vzz_axis": "at right angles to c", "isotope": "17O", "quadrupole_coupling_size_MHz": 9.68, "highest_NQR_line_MHz": 2.83}, "O3": {"Vzz_1e21_V_per_m2": -14.3, "asymmetry": 0.78, "Vzz_axis": "at right angles to c", "isotope": "17O", "quadrupole_coupling_size_MHz": 8.87, "highest_NQR_line_MHz": 2.44}}}, "structure": {"cell": {"a": 4.61, "c": 9.259}, "sites": [["Pd", "2a", 0, 0, 0], ["Cr", "2a", 0, 0, 0.3319], ["Te", "2a", 0, 0, 0.6664], ["O", "4c", 0.1857, 0.1857, 0.5019], ["O", "4c", 0.1974, 0.1974, 0.8232], ["O", "4c", 0.2018, 0.2018, 0.1731]], "relaxed_in": "r²SCAN", "starting_structure": "a calculated one from the Alexandria database"}, "ground_state": {"method": "r²SCAN", "program": "dft", "energy_above_hull_meV_per_atom": 41, "magnetic_order": "ferrimagnetic", "kind_of_order_is_decided_in_this_method": false}, "notes_on_the_results": {"notes": ["In 10²¹ V/m², Vzz comes out as −11.3 (asymmetry 0.05) at Pd. That isn't given as a value, since it's what is left of large parts that cancel, on which our codes have disagreed.", "By Löwdin's projections, O1's p orbital along the axis of Vzz holds 1.89 electrons, and the two across it 1.56 each on average; O2's p orbital along the axis of Vzz holds 1.90 electrons, and the two across it 1.54 each on average; O3's p orbital along the axis of Vzz holds 1.90 electrons, and the two across it 1.56 each on average. These counts move charge from anions to cations, so they compare only between sites with like neighbours, and to about 0.03 electron. In our tests such counts followed large changes of a gradient, but not always those of about 10%.", "At Cr and Te, a coarser mesh of k-points may change the gradient by up to a quarter, or by 0.04 × 10²¹ V/m² where it is small.", "The gradients are those of the magnetic state, whose order, uneven filling of the orbitals or slight distortion can give a site a gradient or an asymmetry that the structure's symmetry forbids. Where it makes a site's atoms differ, the largest is given. Vzz runs from −15.6 to −12.6 at O2, from −14.3 to +12.2 at O3, from −11.3 to +6.7 at Pd, from +0.26 to +2.13 at Cr and from +5.48 to +6.62 at Te. An NQR line leaves out the hyperfine field of that order, which would split it.", "The remaining notes are on the crystal's structure and ground state.", "The magnetic order is undecided, since the lowest states are too close to rank with confidence.", "In its magnetic order, a distortion strains the crystal by up to 0.3% and shifts atoms by up to 0.05 Å, which is averaged out in the structure that is given."]}, "run_times": {"this_property": ["r²SCAN single point with electric field gradients, 2 runs (18 atoms, spin-polarised): 72 s (486 k-points) and 1.9 min (980 k-points) on 16 vCPUs (AMD EPYC).", "r²SCAN single point (18 atoms, 486 k-points, spin-polarised): 74 s on 16 vCPUs (AMD EPYC).", "Together these used 70 vCPU-minutes."]}}